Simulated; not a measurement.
{"formula": "TaFeP", "space_group": "Pnma", "property": "electric field gradients and quadrupole couplings", "method": {"name": "r²SCAN", "program": "dft", "known_error": "In our tests on 74 crystals, 83 quadrupole couplings of various elements lay typically 10% from the measured ones, and within 25% four times in five, though small ones can be far off."}, "notes": ["The gradients are for atoms at rest. Vzz is the tensor's principal value of largest size. A coupling is the size of eQVzz/h, for the isotope's tabulated quadrupole moment Q (Stone, IAEA, INDC(NDS)-0833, 2021).", "Spin–orbit coupling is left out, which can move the gradients at and beside Ta. In our tests it moved some heavy elements' by next to nothing, and Bi's in Bi₂Se₃ by over half."], "caution": "Some of these results are doubtful; see the notes after them.", "structure": {"cell": {"a": 6.08, "b": 3.568, "c": 6.877}, "sites": [["Ta", "4c", 0.0207, 0.25, 0.177], ["Fe", "4c", 0.141, 0.25, 0.5635], ["P", "4c", 0.278, 0.25, 0.8817]], "relaxed_in": "r²SCAN", "starting_structure": "a calculated one from the Materials Project"}, "values": {"sites": {"Ta": {"Vzz_1e21_V_per_m2": -13.1, "asymmetry": 0.44, "Vzz_axis": "along c", "isotope": "181Ta", "quadrupole_coupling_size_MHz": 1002, "highest_NQR_line_MHz": 210}, "Fe": {"Vzz_1e21_V_per_m2": 2.01, "asymmetry": 0.81}, "P": {"Vzz_1e21_V_per_m2": 1.28, "asymmetry": 0.71}}}, "ground_state": {"method": "r²SCAN", "program": "dft", "energy_above_hull_meV_per_atom": 0, "magnetic_order": "none"}, "notes_on_the_results": {"notes": ["By Löwdin's projections, Ta's d orbitals hold 4.27 electrons, and dxy + dx²−y² − (dxz + dyz)/2 − dz² is −0.10, with z along the axis of Vzz. These counts move charge from anions to cations, so they compare only between sites with like neighbours, and to about 0.03 electron. A positive imbalance makes Vzz more positive, but uneven p orbitals, which aren't counted, often outweigh it.", "At Fe and P, a coarser mesh of k-points may change the gradient by up to a quarter, or by 0.04 × 10²¹ V/m² where it is small.", "Where the asymmetry is near 1, Vzz's sign and axis say little."]}, "run_times": {"this_property": ["r²SCAN single point with electric field gradients (12 atoms, 1,232 k-points): 11 s on 16 vCPUs (AMD EPYC).", "r²SCAN single point with electric field gradients (12 atoms, 588 k-points): 11 s on 4 vCPUs (AMD EPYC).", "r²SCAN single point (12 atoms, 588 k-points): 22 s on 4 vCPUs (AMD EPYC).", "Together these used 5.1 vCPU-minutes."]}}